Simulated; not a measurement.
{"formula": "SbOF", "space_group": "Pbca", "property": "one free layer's structure and bands, and the energy to peel it off the crystal", "method": {"name": "r²SCAN+rVV10, with HSE06 for the gap that is marked so", "program": "dft", "known_error": "In our tests its exfoliation energies lay within the wide scatter of measurements for three crystals and 35% under the one measurement for a fourth, the gaps of 11 monolayers were on average a fifth narrower than tunnelling spectra give on a substrate (which itself narrows them), and the ionisation energies of three dichalcogenides were within 0.15 eV of the usual values on a substrate, so that with the narrow gaps their affinities came out 0.4 to 0.6 eV too large, while wide-gap BN's ionisation energy was 1.5 eV too small. Those tests were all without HSE06."}, "notes": ["The layer's other figures leave out spin–orbit coupling.", "The layer was relaxed with about 14 Å of vacuum between its images, keeping its symmetry, and wasn't tested for distortions or unstable vibrations. Its cell is converged to about 0.3% by its stress, with any steps made between relaxations in fixed cells.", "The space group and the ground state are the bulk crystal's, as are the sizes of the errors in the later notes, though their warnings about the method hold for the layer too.", "The remaining notes are on the crystal's structure and ground state.", "The gap in r²SCAN+rVV10 is typically 20 to 30% too narrow, by our tests."], "caution": "Some of these results are doubtful; see the notes after them.", "values": {"exfoliation_energy_meV_per_Å2": 30.3, "exfoliation_energy_meV_per_atom": 80, "layer_band_gap_eV": 4.24, "layer_gap_is_direct": true, "layer_valence_top_at": "Γ", "layer_conduction_bottom_at": "Γ", "layer_band_gap_hse06_eV": 4.96, "layer_band_gap_with_spin_orbit_eV": 4.21, "layer_ionisation_energy_eV": 6.53, "layer_electron_affinity_eV": 2.29, "layer_magnetic_order": "none", "layer_thickness_between_outermost_nuclei_Å": 5.17, "layer_strain_when_freed_percent": {"least": -2.5, "greatest": -0.3}, "layer_spacing_in_the_crystal_Å": 6.09, "shortest_contact_between_layers_Å": 2.78}, "structure": {"free_layer": {"layer_group_in_its_standard_setting": "p2_1/b11", "cell": {"a": 5.433, "b": 11.371, "gamma": 90.0}, "columns": ["element", "x", "y", "height_Å"], "atoms": [["Sb", 0.3224, 0.1415, -2.584], ["Sb", 0.8224, 0.3585, -2.584], ["Sb", 0.2256, 0.3865, -0.085], ["Sb", 0.7256, 0.1135, -0.085], ["Sb", 0.2744, 0.8865, 0.085], ["Sb", 0.7744, 0.6135, 0.085], ["Sb", 0.1776, 0.6415, 2.584], ["Sb", 0.6776, 0.8585, 2.584], ["O", 0.1358, 0.2644, -1.606], ["O", 0.6358, 0.2356, -1.606], ["O", 0.4399, 0.0411, -1.101], ["O", 0.9399, 0.4589, -1.101], ["O", 0.0601, 0.5411, 1.101], ["O", 0.5601, 0.9589, 1.101], ["O", 0.3642, 0.7644, 1.606], ["O", 0.8642, 0.7356, 1.606], ["F", 0.0099, 0.0491, -2.394], ["F", 0.5099, 0.4508, -2.394], ["F", 0.0113, 0.7021, -0.968], ["F", 0.5113, 0.7979, -0.968], ["F", 0.4887, 0.2021, 0.968], ["F", 0.9887, 0.2979, 0.968], ["F", 0.4901, 0.5492, 2.394], ["F", 0.9901, 0.9508, 2.394]], "relaxed_in": "r²SCAN+rVV10"}, "bulk_crystal": {"cell": {"a": 5.447, "b": 12.181, "c": 11.657}, "sites": [["Sb", "8c", 0.1826, 0.2104, 0.1452], ["Sb", "8c", 0.2215, 0.5079, 0.3871], ["O", "8c", 0.0702, 0.0858, 0.0463], ["O", "8c", 0.1276, 0.6247, 0.2631], ["F", "8c", -0.0037, 0.6911, 0.0535], ["F", "8c", -0.0009, 0.091, 0.8031]], "relaxed_in": "r²SCAN+rVV10", "starting_structure": "a calculated one from the Materials Project"}}, "ground_state": {"method": "r²SCAN+rVV10", "program": "dft", "energy_above_hull_meV_per_atom": 0, "magnetic_order": "none"}, "notes_on_the_results": {"notes": ["Where the edges lie is less sure than the gap, since other valleys may come close.", "In HSE06, by the DFT code, at the same positions and without spin–orbit coupling, the layer's gap is 4.96 eV, direct or nearly so. The crystal's gap in HSE06 is 4.37 eV.", "In the DFT code's r²SCAN+rVV10, the layer's gap is 4.21 eV with spin–orbit coupling and 4.24 eV without.", "The shortest contact between the crystal's layers is Sb–F, which may be partly a chemical bond, unlike those in the van der Waals crystals of our tests."]}, "run_times": {"this_property": ["r²SCAN+rVV10 single point, 3 runs (48 atoms, 30 k-points): 15 to 22 s each on 16 vCPUs (AMD EPYC), summing to 55 s.", "r²SCAN+rVV10 single point, 3 runs (24 atoms, cell with vacuum): from 31 s (6 k-points) to 45 s (10 k-points) on 4 vCPUs (AMD EPYC), summing to 1.8 min.", "r²SCAN+rVV10 relaxation in a fixed cell, 5 runs (24 atoms, 10 k-points, cell with vacuum): from 15 s (6 steps) to 23 s (8 steps) on 16 vCPUs (AMD EPYC), summing to 93 s.", "r²SCAN+rVV10 single point with band energies, 4 runs (24 atoms, cell with vacuum): from 14 s (10 k-points, bands at 10 k-points) to 28 s (10 k-points, bands at 32 k-points) on 16 vCPUs (AMD EPYC), summing to 82 s.", "HSE06 single point with band energies (24 atoms, 6 k-points, bands at 3 k-points, cell with vacuum): 25 s on 32 vCPUs (AMD EPYC).", "HSE06 single point (48 atoms, 8 k-points): 20 s on 32 vCPUs (AMD EPYC).", "r²SCAN+rVV10+SOC single point with band energies (24 atoms, 6 k-points, bands at 11 k-points, cell with vacuum): 35 s on 16 vCPUs (AMD EPYC).", "Together these used 1.7 vCPU-hours."]}}